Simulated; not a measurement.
{"formula": "NaTl2InI6", "space_group": "R3", "property": "orbital make-up of the electronic states", "method": {"name": "r²SCAN+rVV10, with Löwdin's projections of the states", "program": "our DFT code", "known_error": "In our tests on 61 crystals, our DFT code and VASP agreed within 0.05 eV on a centre and 1 point on a share nine times in ten, but another choice of orbitals often changes a share by 10 to 60% of itself, and typically moves a centre by 0.1 eV, or by 0.3 for an early metal's d and 0.7 for a metal's p."}, "notes": ["Our DFT code projects the states on free atoms' orbitals, made orthogonal by Löwdin's method, and our own script averages over energy, so counts and shares are approximate.", "A shell's centre is the mean energy of the middle 80% of its filled states, over all its element's atoms, and its marks are the means around their 10% and 90% points. Its count includes its share of the bonds, so a formally empty shell has one too.", "Energies are from the valence-band top, and states are counted down to −17 eV. A shell may have gaps between its marks, so its centre is a mean and needn't be a level. Weight in a distant band can pull a mark far out, and the centre too.", "The shares of the highest filled and the lowest empty state are means over any states that are degenerate with them. Those within 0.3 eV can differ, since a flatter band nearby can outweigh that state.", "The rest of the states lies in shells that aren't named, such as most elements' outer s, or in no orbital, as between the atoms. Most metals' empty p shells aren't projected on, so their neighbours' counts and shares take in part of that weight.", "These states are calculated without spin–orbit coupling, which would split I 5p, In 5p and Tl 6p.", "The remaining notes are on the crystal's structure and ground state.", "Without spin–orbit coupling, the gap in r²SCAN+rVV10 of a halide of Tl or Pb is typically about 10% too narrow.", "With spin–orbit coupling a gap in r²SCAN+rVV10 is usually too narrow, so it needn't be nearer the real one than the gap without."], "structure": {"cell": {"a": 8.369, "c": 19.689}, "sites": [["Na", "3a", 0, 0, 0], ["Tl", "3a", 0, 0, 0.2171], ["Tl", "3a", 0, 0, 0.7296], ["In", "3a", 0, 0, 0.5064], ["I", "9b", 0.0274, 0.6118, 0.2609], ["I", "9b", 0.0849, 0.348, 0.091]], "relaxed_in": "r²SCAN+rVV10", "starting_structure": "a calculated one from the Alexandria database"}, "values": {"filled_shells": {"Tl 6s": {"electrons_per_atom": 2.0, "centre_eV": -3.82, "lower_mark_eV": -4.6, "upper_mark_eV": -0.4}, "Tl 6p": {"electrons_per_atom": 0.9, "centre_eV": null, "lower_mark_eV": null, "upper_mark_eV": -0.8}, "In 5s": {"electrons_per_atom": 1.0, "centre_eV": -5.69, "lower_mark_eV": -11.6, "upper_mark_eV": -4.4}, "In 5p": {"electrons_per_atom": 1.7, "centre_eV": null, "lower_mark_eV": null, "upper_mark_eV": -2.1}, "I 5p": {"electrons_per_atom": 5.3, "centre_eV": -1.32, "lower_mark_eV": -3.3, "upper_mark_eV": -0.3}}, "shares_within_0.3_eV_of_the_valence_band_top_percent": {"I 5p": 86, "Tl 6s": 12, "Tl 6p": 1, "the rest": 1}, "shares_within_0.3_eV_of_the_conduction_band_bottom_percent": {"I 5p": 45, "In 5s": 41, "Tl 6p": 2, "the rest": 12}, "shares_of_the_highest_filled_state_percent": {"I 5p": 88, "Tl 6s": 10, "the rest": 1}, "shares_of_the_lowest_empty_state_percent": {"I 5p": 44, "In 5s": 38, "Tl 6s": 2, "the rest": 16}}, "ground_state": {"method": "r²SCAN+rVV10", "program": "our DFT code", "energy_above_hull_meV_per_atom": 52, "magnetic_order": "none"}, "notes_on_the_results": {"notes": ["Part of Tl 6p lies far down, among the s bands, which pull its lower mark down to −11.7 eV, and can pull its centre too, which comes out at −2.87 eV, so neither is given as a value.", "Part of In 5p lies far down, among the s bands, which pull its lower mark down to −11.7 eV, and can pull its centre too, which comes out at −5.32 eV, so neither is given as a value."]}, "run_times": {"this_property": ["Our DFT code, r²SCAN+rVV10 single point with density of states (10 atoms, 4×4×4 k-mesh, 8×8×8 k-mesh for the density of states): 41 s on 16 vCPUs (Intel Xeon)."]}}